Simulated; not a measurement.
{"formula": "NaAl11O17", "space_group": "P6_3/mmc", "property": "the elastic constants, and the bulk, shear and Young's moduli", "method": {"name": "small strains, starting from the crystal as relaxed in r²SCAN", "program": "our DFT code", "run_in": "r²SCAN", "as_run": ["Our DFT code strained the relaxed crystal, in r²SCAN."], "in_general": "The cell is strained slightly along each independent direction, its atoms are relaxed, and the elastic constants are read from the stresses, in the ground state's own method and magnetic order. The moduli are Hill's means for a dense polycrystal at 0 K. They say how a perfect crystal gives at first, and nothing of when it yields or breaks. Our DFT code, VASP or ABINIT gives the forces and stresses, and our own scripts fit the constants to them. Outside our DFT code they also relax the atoms, and they correct VASP's stress for its cutoff.", "caveats": ["Real β-alumina has extra Na and O, disordered in its conducting planes. This is the ideal NaAl₁₁O₁₇."]}, "notes": ["Our DFT code strained the relaxed crystal, in r²SCAN."], "caution": "Some of these results are doubtful; see the notes after them.", "values": {"bulk_modulus_in_GPa": null, "shear_modulus_in_GPa": null, "Young's_modulus_in_GPa": null}, "structure": {"cell": {"a": 5.595, "c": 22.583}, "sites": [["Na", "2c", "1/3", "2/3", 0.25], ["Al", "2a", 0, 0, 0], ["Al", "4f", "1/3", "2/3", 0.5248], ["Al", "4f", "1/3", "2/3", 0.6755], ["Al", "12k", 0.1675, 0.335, 0.1067], ["O", "2d", "1/3", "2/3", 0.75], ["O", "4e", 0, 0, 0.1413], ["O", "4f", "1/3", "2/3", 0.0554], ["O", "12k", 0.1571, 0.3142, 0.5498], ["O", "12k", 0.4968, 0.9936, 0.1459]], "relaxed_in": "r²SCAN", "starting_structure": "a calculated one from the Materials Project"}, "notes_on_the_results": {"notes": ["Stiffness: a strain of about 1% moves atoms by up to 0.46 Å, too far for the stresses to be taken as linear in it, so there are no reliable elastic constants. The crystal is very soft along that motion, or unstable. Atoms of the site Na move furthest, one of them roughly along [1−10], under the strain ε₁ = +0.3%, ε₂ = +0.8%, ε₄ = +0.8%, ε₅ = −1.3%, ε₆ = +0.9% (x along a and y in the plane of a and b).", "A linear fit to the stresses all the same gives, in GPa, C₁₁ = 342, C₁₂ = 132, C₁₃ = 69.6, C₃₃ = 275, C₄₄ = 42.5 (atoms relaxed under strains of about 1%, x along a and y in the plane of a and b). Hill's mean of those gives a bulk modulus of 164 GPa and a shear modulus of 75.5 GPa. These numbers may be far off, and don't count as results."]}, "run_times": {"this_calculation": ["Our DFT code, r²SCAN relaxation in a fixed cell for the elastic constants, 4 runs (58 atoms, 54 k-points): from 32 s (4 steps) to 60 s (9 steps) on 16 vCPUs, summing to 2.8 min."]}}